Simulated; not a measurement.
{"formula": "Pt5GaP", "space_group": "P4/mmm", "property": "surface energy and work function", "of": {"face": "(1 0 1)", "termination": "half a plane of Pt, with Pt at 0.71 Å and Pt at 0.99 Å beneath it as cut"}, "method": {"name": "r²SCAN on a slab", "program": "dft", "known_error": "In our r²SCAN tests, work functions were 0.2 eV too low on average and up to 0.7 (37 faces of 16 crystals), and five elements' mean surface energies within 21% of measurement; compounds' are untested."}, "notes": ["The surface stress is rough: in our test on one face of a metal, it went from 0.8 to 1.9 N/m with the mesh and the thickness.", "The cut leaves half of one plane on each side, and a face that ends in a whole plane can have very different values.", "The cut breaks 29.0 Pt–Pt (2.77 to 2.89 Å), 12.9 Pt–Ga (2.77 to 2.80 Å) and 6.5 Pt–P (2.43 Å) bonds per nm², for the two new faces together.", "The slab is bare and stoichiometric. A learned potential (PET-OMat) chose its cut and starting positions, from which r²SCAN relaxed it. A reconstruction may have been missed, and no other thickness was tried.", "The values leave out spin–orbit coupling."], "structure": {"cell": {"a": 3.913, "c": 6.888}, "sites": [["Pt", "1a", 0, 0, 0], ["Pt", "4i", 0, 0.5, 0.2903], ["Ga", "1c", 0.5, 0.5, 0], ["P", "1b", 0, 0, 0.5]], "relaxed_in": "r²SCAN", "starting_structure": "a calculated one from the Materials Project", "slab": {"atoms": 56, "thickness_A": 13.6, "surface_cell": {"a": 3.91, "b": 15.84, "gamma": 90.0}}}, "values": {"surface_energy_J_per_m2": 1.67, "work_function_eV": 4.99, "tensile_surface_stress_averaged_over_directions_N_per_m": 1.2, "outer_atoms_move_out_from_slab_middle_A": {"Pt": -0.2}}, "ground_state": {"method": "r²SCAN", "program": "dft", "energy_above_hull_meV_per_atom": 0, "magnetic_order": "none"}, "notes_on_the_results": {"notes": ["Another cut of this face gives 1.72 J/m², as the mean of its two sides."]}, "run_times": {"this_property": ["The learned potential PET-OMat, first guess at the structure, which DFT may not use (7 atoms): 11 s on 4 vCPUs (Intel Xeon).", "The learned potential PET-OMat, screening and relaxations of candidate slabs, 3 runs (at most 112 atoms): from 48 s (1 face) to 3.8 min (13 faces) on 16 vCPUs, summing to 5.7 min.", "r²SCAN relaxation in a fixed cell, 5 runs (cell with vacuum): from 31 s (28 atoms, 49 k-points, 4 steps) to 85 s (56 atoms, 30 k-points, 7 steps) on 16 vCPUs, summing to 4.9 min.", "r²SCAN single point, 8 runs: from 13 s (14 atoms, 10×10×10 k-mesh) to 1.9 min (56 atoms, 56 k-points, cell with vacuum) on 16 vCPUs, summing to 6.4 min.", "r²SCAN single point, 2 runs (7 atoms): 37 s (1,904 k-points) and 58 s (1,960 k-points) on 4 vCPUs (AMD EPYC).", "Together these used 4.7 vCPU-hours.", "These runs were for 5 cuts of its faces together."]}}